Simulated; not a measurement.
{"formula": "MgZrMoO6", "space_group": "P4_2nm", "property": "relaxed structure and formation energy", "method": {"name": "r²SCAN", "program": "dft", "known_error": "On oxides and halides in our tests, it missed measured formation enthalpies by 0.07 eV per atom and volumes by 1% on average. Its competing phases and elements may have used any of our builds. Put on one zero, their energies agreed within 0.13 meV per atom in nine of ten, but about one magnetic run in fifty ended in another state."}, "notes": ["A learned potential took the relaxation's first steps, and DFT finished it. No distortion of lower symmetry was looked for, except any that an order of spins or orbitals brings, so the crystal may be unstable against one.", "The hull is built from a list of measured and predicted phases of these elements, in the same method. Most of those were relaxed by a learned potential and then loosely by DFT, which in a few left the potential's cell as it was.", "In our tests the cohesive energies of 22 transition metals missed by 0.4 eV per atom on average, and a compound carries its elements' errors in proportion.", "A label such as O1 counts that element's sites, in the structure's order.", "The formation energy is relative to hcp Mg, ω-Zr (lower in r²SCAN than its usual form), bcc Mo and O₂ molecules.", "Our list of phases has no other structure of this formula, so none was compared.", "The gap in r²SCAN is typically 20 to 30% too narrow, by our tests."], "values": {"formation_energy_eV_per_atom": -2.804, "energy_above_hull_meV_per_atom": 105, "cohesive_energy_eV_per_atom": 6.15, "band_gap_eV": 2.11, "gap_is_direct": true, "least_direct_gap_eV": 2.11, "density_g_per_cm3": 4.9, "volume_Å3_per_atom": 11.58, "magnetic_order": "none", "dimensions_of_bonding": 3, "is_polar": true, "nearest_neighbours_Å": {"Mo–O": 1.9, "Zr–O": 2.07, "Mg–O": 2.08}, "neighbours": {"Mg": "6 O (4 at 2.08 and 2 at 2.12 Å) [MgO₆ octahedron, angles 76 to 100°]", "Zr": "6 O (2 at 2.07, 2 at 2.08 and 2 at 2.13 Å) [ZrO₆ octahedron, angles 74 to 100°]", "Mo": "6 O (2 at 1.90, 2 at 1.92 and 2 at 1.93 Å) [MoO₆ octahedron, angles 83 to 96°]", "O1": "1 Mo at 1.90 Å, 1 Mg at 2.08 Å and 1 Zr at 2.13 Å", "O2": "1 Mo at 1.92 Å, 1 Zr at 2.08 Å and 1 Mg at 2.08 Å", "O3": "1 Mo at 1.93 Å, 1 Zr at 2.07 Å and 1 Mg at 2.12 Å"}, "shortest_distances_of_other_pairs_Å": {"Mg–Zr": 3.07, "Mg–Mo": 3.08, "Zr–Mo": 3.1}, "lowest_mixture_of_other_formulas": [{"formula": "MgMoO4", "space_group": "C2/m", "share_of_atoms": 0.667, "formation_energy_eV_per_atom": -2.492, "structure_is_from": "the Materials Project"}, {"formula": "ZrO2", "space_group": "P2_1/c", "share_of_atoms": 0.333, "formation_energy_eV_per_atom": -3.742, "structure_is_from": "the Materials Project"}], "energy_above_that_mixture_meV_per_atom": 105}, "structure": {"cell": {"a": 4.747, "c": 9.249}, "sites": [["Mg", "2a", 0, 0, 0], ["Zr", "2a", 0, 0, 0.332], ["Mo", "2a", 0, 0, 0.6672], ["O", "4c", 0.1907, 0.1907, 0.5159], ["O", "4c", 0.1907, 0.1907, 0.8224], ["O", "4c", 0.2125, 0.2125, 0.1694]], "relaxed_in": "r²SCAN", "before_relaxation": {"source": "a calculated one from the Alexandria database", "space_group": "P4_2nm", "cell": {"a": 4.817, "c": 9.37}, "sites": [["Mg", "2a", 0, 0, 0], ["Zr", "2a", 0, 0, 0.3317], ["Mo", "2a", 0, 0, 0.6673], ["O", "4c", 0.1909, 0.1909, 0.5148], ["O", "4c", 0.1907, 0.1907, 0.8227], ["O", "4c", 0.2116, 0.2116, 0.1695]]}}, "notes_on_the_results": {"notes": ["Through its 6 O, Mg shares edges with 1 Zr and 1 Mo, and corners with 4 Zr and 4 Mo. Through its 6 O, Zr shares edges with 1 Mg and 1 Mo, and corners with 4 Mg and 4 Mo. Through its 6 O, Mo shares edges with 1 Mg and 1 Zr, and corners with 4 Mg and 4 Zr.", "No moments survive from a start with parallel spins.", "The band gap is direct, at Γ."]}, "run_times": {"relaxation_and_ground_state": ["The learned potential PET-MAD, first guess at the structure, which DFT may not use (18 atoms): 15 s on 4 vCPUs (AMD EPYC).", "r²SCAN single point, 2 runs (18 atoms): 18 s (75 k-points, spin-polarised) and 20 s (192 k-points) on 4 vCPUs (AMD EPYC).", "r²SCAN relaxation (18 atoms, 75 k-points, 6 steps): 19 s on 4 vCPUs (AMD EPYC).", "r²SCAN single point with band energies (18 atoms, 75 k-points, bands at 58 k-points): 9 s on 16 vCPUs (AMD EPYC).", "r²SCAN single point with band energies (18 atoms, 75 k-points, bands at 3 k-points): 11 s on 4 vCPUs (AMD EPYC).", "Together these used 7.9 vCPU-minutes."]}}